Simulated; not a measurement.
{"formula": "CuPdSbS3", "space_group": "P2_12_12_1", "property": "point defect", "of": {"defect": "Pd on Cu's site"}, "method": {"name": "HSE06 supercell at one k-point, with the atoms held where r²SCAN left them after a search in PBEsol, and corrected for its size", "program": "VASP 6.6.1, with our DFT code for the band gap and the permittivities, and pydefect 0.10.1 for the correction"}, "notes": ["Charges from +3 to −1 were calculated, in a supercell of 96 atoms whose images lie 12.6 Å apart. There, at one mean-value k-point, away from Γ, VASP relaxed 19 defect structures with PBEsol, and then, with r²SCAN, the best at each charge that the defect held. A relaxation stops, often at its first step in the second functional, once it is predicted to gain under 4 meV more in the first or 8 meV in the second, and that gain is counted. One that runs out of steps may have up to 50 meV left. The size correction (after Kumagai and Oba) uses a static permittivity of 20 to 29 by axis.", "Where Pd has a partly filled d or f shell, its levels are less sure, since its structures and spins come from semilocal functionals, and a hybrid too can misplace such a shell.", "Each charge's spin was chosen at a k-point that splits degenerate levels, and in PBEsol unless another came close there, so a higher one may be the true one. Only the nearest neighbours are listed, so longer bonds may be left out.", "The remaining notes are on the crystal's structure and ground state.", "r²SCAN puts Cu's and Ag's filled d levels too high, so such a compound's gap is typically 0.6 to 1.1 eV too narrow, and can close."], "values": {"host_band_gap_eV": 1.34, "stable_charges": [1, 0, -1], "transition_levels": [{"charges": "+1/0", "above_valence_band_eV": 0.16, "below_conduction_band_eV": 1.18}, {"charges": "0/-1", "above_valence_band_eV": 0.82, "below_conduction_band_eV": 0.52}]}, "structure": {"cell": {"a": 5.013, "b": 7.557, "c": 12.714}, "sites": [["Cu", "4a", 0.0266, 0.1184, 0.4361], ["Pd", "4a", 0.0059, 0.6303, 0.7508], ["Sb", "4a", 0.0417, 0.1241, 0.1278], ["S", "4a", 0.2203, 0.1284, 0.9134], ["S", "4a", 0.2284, 0.6295, 0.9161], ["S", "4a", 0.2491, 0.379, 0.7054]], "relaxed_in": "r²SCAN", "starting_structure": "a calculated one from the Open Quantum Materials Database"}, "ground_state": {"method": "r²SCAN", "program": "our DFT code", "energy_above_hull_meV_per_atom": 0, "magnetic_order": "none"}, "notes_on_the_results": {"notes": ["VASP then ran HSE06 on four of the defect's structures and on the perfect cell, with the atoms held. Those are the states that were stable in r²SCAN or might become so, with any other spin that lay lowest in PBEsol but that neither of the two could hold, and the hybrid hasn't tested any other charge. The valence-band top is the perfect cell's highest level, moved by r²SCAN's step from its k-point to the true top, and the gap of 1.3 eV is HSE06's by our DFT code. These values leave out spin–orbit coupling, which narrows the ground state's gap by 0.03 eV.", "As the Fermi level rises through the gap, the defect's charge goes from +1 to 0, then −1. (+1/0) lies 0.16 eV above the valence-band top and 1.18 eV below the conduction-band bottom. (0/−1) lies 0.82 eV above the valence-band top and 0.52 eV below the conduction-band bottom.", "Counting from the valence-band top, the study from r²SCAN's energies, in the same gap, has (+1/0) at 0.50 eV; (0/−1) at 0.78 eV.", "At a charge of +1, it has 4 S at 2.27 to 2.56 Å, where Cu had 4 S at 2.28 Å, and lies 0.4 Å off the site. At a charge of 0, with one unpaired electron and 60% of the atoms' spin on one Pd, it has 4 S at 2.33 to 2.45 Å, where Cu had 4 S at 2.28 Å. At a charge of −1, it has 4 S at 2.33 to 2.41 Å, where Cu had 4 S at 2.28 Å."], "on_the_method": {"known_error": "This sort of defect wasn't checked systematically, but donors' levels deeper than 0.1 eV were 0.3 eV from measured ones on average, and anion vacancies' 0.5 eV."}}, "run_times": {"this_property": ["Our DFT code, r²SCAN single point (24 atoms, 24 k-points): 25 s on 4 vCPUs (Intel Xeon 6975P-C).", "Our DFT code, HSE06 single point with band energies (24 atoms, 54 k-points, bands at 3 k-points): 5.2 min on 32 vCPUs (Intel Xeon).", "Our DFT code, r²SCAN single point with band energies (24 atoms, 48 k-points, bands at 4 k-points): 47 s on 4 vCPUs (Intel Xeon).", "Our DFT code, r²SCAN DFPT Γ-point phonons, permittivity and Born charges with their ground state (24 atoms, 96 k-points, further k-points of its own for the field's response): 9.1 min on 16 vCPUs (Intel Xeon).", "pydefect, finite-size charge corrections, 22 runs: 2 to 4 s each on 4 vCPUs, summing to 54 s.", "Its runs, timed or not, include those on the perfect crystal, and the semilocal search for the defect's structures."]}}